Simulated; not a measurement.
{"formula": "Ti3Au4Al", "space_group": "I4/mmm", "property": "electric field gradients and quadrupole couplings", "method": {"name": "r²SCAN", "program": "dft", "known_error": "These runs use the DFT code's usual PAW data, as the ground state did."}, "notes": ["The gradients are for atoms at rest. Vzz is the tensor's principal value of largest size. A coupling is the size of eQVzz/h, for the isotope's tabulated quadrupole moment Q (Stone, IAEA, INDC(NDS)-0833, 2021). A site's number counts its element's sites in the structure's order.", "Spin–orbit coupling is left out, which can move the gradients at and beside Au. In our tests it moved some heavy elements' by next to nothing, and Bi's in Bi₂Se₃ by over half.", "The gradients are those of the magnetic state, whose order, uneven filling of the orbitals or slight distortion can give a site a gradient or an asymmetry that the structure's symmetry forbids. Where it makes a site's atoms differ, the largest is given. An NQR line leaves out the hyperfine field of that order, which would split it.", "The remaining notes are on the crystal's structure and ground state.", "r²SCAN can give a metal moments that are too large, or that the real one lacks, and can choose the wrong order."], "caution": "Some of these results are doubtful; see the notes after them.", "values": {"sites": {"Ti1": {"Vzz_1e21_V_per_m2": 0.18, "asymmetry": 0.0, "isotope": "49Ti", "quadrupole_coupling_size_MHz": 1.1, "highest_NQR_line_MHz": 0.235}, "Ti2": {"Vzz_1e21_V_per_m2": 1.33, "asymmetry": 0.0, "isotope": "49Ti", "quadrupole_coupling_size_MHz": 7.93, "highest_NQR_line_MHz": 1.7}, "Au": {"Vzz_1e21_V_per_m2": 3.54, "asymmetry": 0.58, "Vzz_axis": "at right angles to c", "isotope": "197Au", "quadrupole_coupling_size_MHz": 46.9, "highest_NQR_line_MHz": 24.7}, "Al": {"Vzz_1e21_V_per_m2": 1.47, "asymmetry": 0.0, "isotope": "27Al", "quadrupole_coupling_size_MHz": 5.2, "highest_NQR_line_MHz": 1.56}}}, "structure": {"cell": {"a": 4.416, "c": 13.8}, "sites": [["Ti", "2a", 0, 0, 0], ["Ti", "4e", 0, 0, 0.2553], ["Au", "8g", 0, 0.5, 0.1168], ["Al", "2b", 0, 0, 0.5]], "relaxed_in": "r²SCAN", "starting_structure": "a calculated one from the Alexandria database"}, "ground_state": {"method": "r²SCAN", "program": "dft", "energy_above_hull_meV_per_atom": 58, "magnetic_order": "ferromagnetic"}, "notes_on_the_results": {"notes": ["By Löwdin's projections in the DFT code, Au's d orbitals hold 9.58 electrons, and dxy + dx²−y² − (dxz + dyz)/2 − dz² is −0.01, with z along the axis of Vzz. These counts move charge from anions to cations, so they compare only between sites with like neighbours, and to about 0.03 electron. A positive imbalance makes Vzz more positive, but uneven p orbitals, which aren't counted, often outweigh it.", "The gradient at Au is less sure than the known error says. Those of linear gold(I) were 11 to 38% too small, and those of square-planar gold(III) up to 1.9 mm/s off, most of all where the measured one is near zero.", "At Ti1, Ti2 and Al, a coarser mesh of k-points may change the gradient by up to a quarter, or by 0.04 × 10²¹ V/m² where it is small."]}, "run_times": {"this_property": ["r²SCAN single point with electric field gradients (8 atoms, 3,087 k-points, spin-polarised): 1.8 min on 16 vCPUs (Intel Xeon).", "r²SCAN single point with electric field gradients on a coarser k-mesh as a check (8 atoms, 1,600 k-points, spin-polarised): 71 s on 4 vCPUs (Intel Xeon).", "r²SCAN single point (8 atoms, 784 k-points, spin-polarised): 67 s on 4 vCPUs (Intel Xeon).", "Together these used 38 vCPU-minutes."]}}